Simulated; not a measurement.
{"step": "AlH(N(CH3)3)* → AlH* + N(CH3)3*", "face": "D0₂₃-ZrAl₃(110)", "about": "Part of a network of reactions for the thermal atomic layer deposition of ZrAl3 on itself. The slab was cut from the crystal at rev-vdW-DF2's lattice (a = 4.007, c = 17.296 Å), and is 8.6 Å thick, with its lowest 57% of atoms held and Al outermost. In rev-vdW-DF2 it had the lowest surface energy of 26 endings of 5 low-index faces that aren't polar, each in its smallest cell, at chemical potentials midway between those of the film's equilibria with its two neighbouring solids. In rev-vdW-DF2's tests of this slab with Cl, CO and an adatom, a finer k-mesh than the energies' moved an energy of adsorption by up to 0.03 eV (1.9%), a wider cell (where the site was the same) by 0.01 eV (0.7%), and more held layers by 0.05 eV (3.6%), where the percentages are of those energies' mean size. The film is taken to be this form of the crystal, though it may grow in another, or be amorphous.", "method": "Plane-wave PAW DFT in our DFT code. rev-vdW-DF2 made the structures and vibrations, from starts that learned potentials proposed, and r²SCAN+rVV10, optB88-vdW and RPBE are single points on those structures. optB88-vdW is close kin to rev-vdW-DF2, so their agreement shows little, and RPBE has no dispersion, so it binds large fragments too weakly. A star marks what is adsorbed. Each fragment is alone in its cell on a clean face, where a film that grows is crowded and rough. Energies are electronic, with no zero-point energy unless they say so. The slab is Al66Zr18, with its lowest 48 atoms held, in a cell of 1.47 nm² by 27.5 Å, with a dipole correction. Its k-mesh is 2×2 shifted for structures and 3×3 shifted for energies, which are extrapolated from a Gaussian smearing of 0.2 eV. Each energy had a search for lower electronic states. rev-vdW-DF2's also tested for a magnet, and the other methods have spin only where it found one. Wavenumbers are with the slab held still, so by the reduced mass the stretch of a bond to one of its atoms is too low, by up to about half where that atom is much the lighter. Reactants and products are each at their lowest found, and apart, from runs that aren't among those timed here. Atoms count as bonded within 1.22 times the sum of their covalent radii plus 0.1 Å, and hollows of different stacking aren't told apart.", "search": "The learned potential PET-MAD began 18 scans and 40 guesses with the bonds half made, and refined the lowest, which it also tried at 24 other places. Another learned potential climbed from 32 copies of the lowest tops. DFT tried 4 of the lowest paths, and a lower one may exist. Moves between sites and conformers are taken to be faster than the step. One calculator jumped between all these structures, which is the likely cause of any warning on its trajectory's energy.", "known_errors": ["Against 15 barriers of small molecules on Ru, Rh, Ir and NiAl, derived from measurements (three are those of functionals that match molecular beams, one of them RPBE), the mean absolute error was 0.41 eV (46% of the mean size) in rev-vdW-DF2, 0.50 (55%) in r²SCAN+rVV10, 0.35 (39%) in optB88-vdW and 0.16 (18%) in RPBE. On average rev-vdW-DF2 put the 7 from the gas 0.56 eV (77%) too low, the 5 splittings on the surface 0.29 eV (31%) too low and the 3 recombinations 0.28 eV (22%) too high. In rev-vdW-DF2, 29 differences between them of over 0.2 eV (0.87 on average) were 58% off, and 86% had the right sign. So rev-vdW-DF2 missed our pass mark (0.2 eV and 25%, with differences under 50% off and 85% right in sign). RPBE met it. Trends between faces are barely tested. No measured case had a halogen, a precursor or a large ligand, or was on Mo or a silicide.", "In all 26 whole reactions that were checked against tabulated enthalpies (of metal halides, carbonyls and RuO₄), all four methods put the way from the gaseous precursor to the film too far uphill, by a mean 1.6 to 1.9 eV a molecule (47% to 57% of the mean size). Their spread doesn't show this error, and how it's shared among the steps is unknown.", "A random 162 steps were searched again on PET-MAD alone, about three times as hard and from another seed. In rev-vdW-DF2 its top was over 0.1 eV lower (about 14% of a typical barrier) in 24, and that much higher in 11. Only 10 of the lower ones were converged saddles that lead to the products, and those were at most 0.5 eV lower.", "As a test of the program alone, VASP made r²SCAN+rVV10 single points on the same structures for 1099 steps of smaller fragments without spin. Its barriers differed from our DFT code's by a mean 0.004 eV (0.6% of their mean size), and by at most 0.03."], "outcome": "The top is a saddle that was converged on DFT's forces, with a negative curvature along its mode. DFT relaxations from its two sides gave the structures before and after it. Those could stop at 0.05 eV/Å, so either may be a shelf and no true minimum.", "top_above_the_reactants_eV": {"rev-vdW-DF2": 0.65, "r²SCAN+rVV10": 0.79, "optB88-vdW": 0.62, "RPBE": 0.53, "range": "0.26 eV, 40% of their mean size (0.17 eV without RPBE)"}, "reaction_energy_eV": {"rev-vdW-DF2": -0.08, "r²SCAN+rVV10": -0.12, "optB88-vdW": -0.08, "RPBE": -0.06, "range": "0.06 eV, of values near zero (0.04 eV without RPBE)", "signs": "agree"}, "rates": {"about": "By transition-state theory, at kT/h over the highest in free energy of the top and the two sides, with no tunnelling, diffusion or count of equivalent paths. Where two fragments meet, a constant is per site, and is to be multiplied by both coverages. The adsorbate's atoms vibrate harmonically on a rigid slab, with imaginary modes and those under 50 cm⁻¹ raised to that, which understates the entropy of what is loosely bound.", "°C": [200, 300, 400], "forward": {"rev-vdW-DF2_zero_point_change_to_the_top_eV": -0.05, "rev-vdW-DF2_prefactor_over_the_top_at_300_°C_per_s": "2.3e+13", "log10_rate_constant_per_s": {"rev-vdW-DF2": [6.9, 8.1, 8.9], "r²SCAN+rVV10": [5.4, 6.9, 7.9], "optB88-vdW": [7.2, 8.3, 9.1], "RPBE": [8.2, 9.1, 9.8], "range": [2.8, 2.2, 1.9], "range_without_RPBE": [1.8, 1.4, 1.2]}}, "backward": {"rev-vdW-DF2_zero_point_change_to_the_top_eV": -0.02, "rev-vdW-DF2_prefactor_over_the_top_at_300_°C_per_s": "1.3e+13", "log10_rate_constant_per_s": {"rev-vdW-DF2": [5.5, 6.9, 7.8], "r²SCAN+rVV10": [3.6, 5.3, 6.5], "optB88-vdW": [5.8, 7.1, 8.0], "RPBE": [7.1, 8.1, 8.9], "range": [3.5, 2.8, 2.4], "range_without_RPBE": [2.2, 1.8, 1.5]}}}, "in_rev-vdW-DF2": {"apart": {"AlH(N(CH3)3)*": "Al to 3 Al and 1 Zr; H to 1 Al", "AlH*": "Al to 5 Al", "N(CH3)3*": "N to 1 Al"}, "along_the_path": {"before": {"eV_against_the_top_on_the_structures_mesh": -0.58, "parting_Al1–N6_Å": 2.12, "bonded": "Al to 2 Al and 1 Zr"}, "top": {"eV_against_the_top_on_the_structures_mesh": 0.0, "parting_Al1–N6_Å": 3.14, "bonded": "Al to 4 Al and 1 Zr"}, "after": {"eV_against_the_top_on_the_structures_mesh": -0.75, "parting_Al1–N6_Å": 5.01, "bonded": "Al to 5 Al; N to 1 Al"}}, "at_the_top": {"bonds_to_the_slab_Å": {"Al1–Zr(s)": [2.69], "Al1–Al(s)": [2.8, 2.89, 3.03, 3.1]}, "own_bonds_Å": {"C2–N6": 1.47, "N6–C7": 1.47, "N6–C11": 1.47, "Al1–H15": 1.6}, "bader_charge_e": -0.13, "bader_charges_e": {"Al1": 0.59, "C2": 0.31, "N6": -0.98, "C7": 0.31, "C11": 0.31}, "work_function_eV": {"clean": 4.21, "with_it": 3.85}, "d_band_centre_of_the_bonded_atoms_when_clean_eV": 1.24, "largest_move_of_a_slab_atom_Å": 0.09, "wavenumbers_cm-1": "56i 26 47 54 73 121 146 161 266 274 292 319 373 405 419 428 536 811 1009 1010 1034 1079 1085 1175 1239 1247 1385 1388 1422 1425 1429 1434 1451 1454 1458 1829 2843 2851 2858 2947 2968 2976 3003 3020 3033", "structure_Å": "Al1 0.00 0.00 1.16; C2 -2.50 1.16 3.49; H3 -1.46 1.51 3.56; H4 -2.97 1.25 4.49; H5 -3.05 1.81 2.79; N6 -2.53 -0.22 3.01; C7 -3.91 -0.68 2.92; H8 -4.50 -0.03 2.27; H9 -4.39 -0.70 3.93; H10 -3.94 -1.71 2.52; C11 -1.79 -1.11 3.92; H12 -2.27 -1.14 4.92; H13 -1.78 -2.13 3.50; H14 -0.76 -0.76 4.03; H15 0.43 0.42 2.64; Zr(s) -0.04 -0.38 -1.51; Al(s) 2.51 -0.87 0.03; Al(s) 0.47 -2.86 0.06; Al(s) -2.65 0.16 -0.29; Al(s) -0.64 2.29 -0.30"}}, "run_times": ["a search for a fragment's poses with the learned potential PET-MAD (99 atoms): 505 s on 16 vCPUs (Intel Xeon).", "a search for a step's saddles with the learned potential PET-MAD (99 atoms): 1,908 s on 16 vCPUs (AMD EPYC).", "rev-vdW-DF2 search for a saddle and its ends in our DFT code, with the learned potential PET-MAD choosing the steps, 2 runs (99 atoms): 539 to 2,276 s each on 16 vCPUs (AMD EPYC, Intel Xeon).", "rev-vdW-DF2 relaxation of a slab in our DFT code (84 atoms): 34 s on 16 vCPUs (Intel Xeon).", "rev-vdW-DF2 single point on a slab in our DFT code, with a search for lower electronic states, 3 runs (84 to 99 atoms): 20 to 343 s each on 16 vCPUs (AMD EPYC, Intel Xeon).", "r²SCAN+rVV10 single point on a slab in our DFT code, with a search for lower electronic states, 2 runs (84 to 99 atoms): 112 to 135 s each on 16 vCPUs (AMD EPYC).", "optB88-vdW single point on a slab in our DFT code, with a search for lower electronic states, 2 runs (84 to 99 atoms): 46 to 71 s each on 16 vCPUs (AMD EPYC).", "RPBE single point on a slab in our DFT code, with a search for lower electronic states, 2 runs (84 to 99 atoms): 30 to 46 s each on 16 vCPUs (AMD EPYC, Intel Xeon).", "searches for saddles and their ends with a learned potential, and not DFT (99 atoms): 36 s on one shared H100.", "rev-vdW-DF2 force constants of an adsorbate by finite differences in our DFT code, 3 runs (99 atoms): 419 to 644 s each on 16 vCPUs (AMD EPYC, Intel Xeon)."]}